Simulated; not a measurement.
{"formula": "Ti6GeSi2", "space_group": "P-62m", "property": "optical response and colour of a metal", "method": {"name": "r²SCAN", "program": "dft", "known_error": "In our tests on 21 metals, its reflectance near 633 nm missed the measured one by 4 percentage points in the median, but by 19 to 28 in copper, TiN and AuAl₂, and in an earlier test by 38 in VN."}, "notes": ["The spectrum is that of independent particles, without local fields or spin–orbit coupling. The free electrons' damping isn't calculated, but taken as 0.1 eV. The transitions between bands are smeared by 0.1 eV, and their lifetimes, which would smooth peaks and dips, are left out.", "A reflectance is a flat surface's at normal incidence, and the colour is that of its mirror reflection in daylight. They and ε are means over polarisations. The film is free-standing and has that mean ε, and the sunlight is AM1.5G. The sphere is far smaller than the wavelength, and a value for a range is a mean over photon energy. The dip is the lowest clear local minimum from 390 to 750 nm, and its place is only rough.", "The lowest plasmon is taken as the first energy at which ε₁ rises through zero with an ε₂ under 2, or under 5 if that zero is sharp. The strongest peak of energy loss can lie far higher. Over 8 eV ε₁ often grazes zero, so the plasmon can be many eV wide, and another zero could have counted. Its energy hasn't been tested against measurement."], "values": {"unscreened_plasma_energy_of_free_electrons_eV": 2.71, "least_unscreened_plasma_energy_over_polarisations_eV": 1.68, "polarisation_of_plasmon_and_onset": "along c", "lowest_plasmon_eV": 18.11, "interband_onset_eV": null, "reflectance_percent": {"450 nm": 46, "550 nm": 44, "633 nm": 59, "650 nm": 61}, "permittivity_at_633_nm": {"ε1": -5.8, "ε2": 17}, "dip_in_reflectance": {"wavelength_nm": 510, "reflectance_percent": 41}, "interband_ε2": {"0.5 eV": 32, "0.75 eV": 26, "1 eV": 34, "1.25 eV": 40, "1.5 eV": 34, "2 eV": 16, "3 eV": 17, "5 eV": 8.4}, "plasmonic_quality_−ε1/ε2_at_633_nm": 0.34, "colour_CIELAB": {"L*": 74, "a*": 10, "b*": 2, "C*": 11}, "sunlight_absorbed_by_an_opaque_piece_percent": 45, "daylight_through_a_10_nm_film_percent": 33, "width_of_hyperbolic_range_eV": 0.0, "absorption_of_a_small_sphere_in_water_um2_per_um3": {"400 to 700 nm": 15, "700 to 1350 nm": 3.9}, "mean_interband_ε2_from_800_to_2500_nm": 33}, "structure": {"cell": {"a": 6.899, "c": 3.462}, "sites": [["Ti", "3f", 0.406, 0, 0], ["Ti", "3g", 0.7363, 0, 0.5], ["Ge", "1a", 0, 0, 0], ["Si", "2d", "1/3", "2/3", 0.5]], "relaxed_in": "r²SCAN", "starting_structure": "a calculated one from the Open Quantum Materials Database"}, "ground_state": {"method": "r²SCAN", "program": "dft", "energy_above_hull_meV_per_atom": 25, "magnetic_order": "none"}, "notes_on_the_results": {"notes": ["The free electrons' plasma energy is 2.71 eV (1.7 across c and 4.0 along c). The plasmon is given for light polarised along c, where the crystal conducts best. That polarisation's ε₁ first rises through zero at 0.68 eV, but with an ε₂ of 27 that is too damped to count as a plasmon. The lowest zero that is sharp, or has little loss, is the plasmon at 18.11 eV.", "Up to 8 eV, the mean ε₂ of the transitions between bands has local peaks of 41 at 1.2 eV, 18 at 3.2 eV, 11 at 5.4 eV and 8.4 at 7.5 eV. For light polarised along c, the ε₂ of the transitions between bands is already over 1 at 0.3 eV, the lowest energy that is looked at, so no onset is given. A clear window, in which it stays under 1 just above the plasmon, is looked for only where the plasmon lies under 5 eV.", "At 633 nm, depending on the polarisation, it reflects 60% across c and 55% along c, a contrast of 5 points.", "Between 0.5 and 5 eV, a small sphere of it in water absorbs with its most prominent peak at 3.96 eV, where its cross-section for each volume is 55 μm² per μm³ and ε is −2.1 + 6.9i. The sphere's plasmon needs ε₁ near −3.5 and a small ε₂.", "From 3.19 eV to 3.51 eV, ε₁ is negative for one polarisation and positive for another, and that is the widest of several such stretches. But to count as hyperbolic it has to be larger in size than ε₂ in both, and no such range is 0.05 eV wide. Within that stretch it comes nearest at 3.31 eV, where ε is −3.5 + 18i across c and 3.0 + 17i along c."]}, "run_times": {"this_property": ["r²SCAN single point with independent-particle optics (9 atoms, 637 k-points, 122 bands, k·p interpolation between the k-points): 64 s on 4 vCPUs (AMD EPYC)."]}}